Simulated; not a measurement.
{"property": "formation energy and charge levels of a defect in a 2D semiconductor or insulator", "host": "monolayer InSe (GaSe type)", "formula": "InSe", "defect": "Sn on a site of In beside C on a site of Se", "symbol": "Sn_In–C_Se", "series": ["Atoms on a site of In, beside C on a site of Se, in monolayer InSe, with what is put in changing", "Monolayers with Sn on the site of a cation beside C on the site of an anion, with the host changing"], "method": "Plane-wave PAW DFT in our DFT code, on a free-standing monolayer that repeats only in its plane, with no symmetry and no vibrations. r²SCAN+rVV10 made 85 rough relaxations in a cell of 36 sites at one k-point, from different sites, remade bonds, random moves and net spins, and from the lowest neutral shapes among 120 relaxations in a learned potential. The search had no starts from the learned potential PET-MAD. In 3,051 other cases its starts gave a neutral form over 0.1 eV (4% of a typical gap) below the other first starts' in 1.0%, and such a form of another defect in 2.4%. That test covered only neutral states. r²SCAN+rVV10 relaxed the lowest few at each charge in the main cell of 144 sites at Γ, and HSE06, which has no dispersion here, relaxed the lowest few of those, and each charge's shape at the next. r²SCAN+rVV10 also tried HSE06's lowest. rev-vdW-DF2 relaxed only r²SCAN+rVV10's lowest, or failing that HSE06's. Each of these three functionals has its own lattice, which is held. Forces were brought under 0.025 eV/Å. The charges from −2 to +2 were tried. The screened hybrid is a single point on HSE06's structure. It is r²SCAN with a share of exact exchange that follows the sheet's calculated screening, from 14% at short range to 100% at long range. Spin–orbit coupling is only in the values that name it, which are single points with any moment along the normal. Each listed charge's lowest state in the main cell was tested by our DFT code's search for lower electronic states. A charged cell is corrected to a lone defect by our own form of the dielectric-slab correction (after Komsa and others, Phys. Rev. X 4, 031044), with r²SCAN+rVV10's static polarisabilities and the far atoms' potentials.", "lab_check_and_known_error": "This kind missed its lab check for levels, sites and ionisation energies, and passed it for the type of doping. The levels were measured by tunnelling in Mo and W dichalcogenides on substrates, while these sheets are free, and are themselves uncertain by 0.1 to 0.35 eV. With spin–orbit shifts added, HSE06's one-electron levels missed 21 measured depths by 0.30 eV on average (14% of the gap, against a mark of 10%), mostly by being shallower, and ordered 87% of clearly different pairs rightly. Its charge transition levels missed 12 by 0.29 eV (15%), the screened hybrid's by 0.27 (14%), and both ordered only 55% rightly. HSE06 had the measured type of doping in 24 of 26 cases, and the site, shape or spin in 10 of 14, some of them measured on thicker crystals, and two hosts' ionisation energies missed by 3% on average. Before doubtful measurements were set aside those were 25 of 29, 10 of 15 and, for three hosts, 6%. No formation energy was checked against a measurement. In r²SCAN+rVV10, and mostly in Mo and W dichalcogenides, a cell about twice as large moved formation energies and levels by 0.02 eV on average (under 1% of the mean energy or gap), though a shallow carrier's can move by 0.2. In that functional VASP repeated 49 formation energies to 0.02 eV on average (0.7% of their mean size), and 99 levels to under 0.01 eV (0.3% of the gap). In 59 cases from across this kind, a search with three times the starts found an HSE06 state that was over 0.1 eV lower (4% of a typical gap) at 10 of 195 charges, by up to 0.85 eV, though at none in a Mo or W dichalcogenide.", "definitions": "A defect counts as named while its guests stay near their sites and no other atom leaves its own by most of a bond. Other defects of the same atoms, such as swaps, weren't searched in full. Charge transition levels are thermodynamic, between the lowest shapes and spins found at each charge, and include the weakly screened energy of charging a sheet in vacuum. Of the band gaps, only the screened hybrid's and G₀W₀'s have that energy too, so a level just beyond another method's edge (a negative depth) can be inside a free sheet's gap. The screened hybrid's depths can be a few tenths of an eV too large, as its gap is mostly wider than G₀W₀'s and lacks spin–orbit coupling. A substrate or a dielectric would narrow the gap, and make donors and acceptors shallower. A carrier spreads over the cell if its mean weight on the outer half of the atoms is over 60% of that on all. A charge that is only such a carrier isn't counted, and a method that doesn't hold a charge has no value for its levels. A defect that is positive at mid-gap acts as a donor, and one that is negative as an acceptor, while a neutral one may still be a deep trap. There two charges are given where a level lies within 0.1 eV, and a neutral defect's spread carrier counts as given up. The screening length is 2π times the in-plane polarisability. One-electron levels are Kohn–Sham eigenvalues above that method's valence band, aligned by the far atoms with no charge correction. They're among the ten bands on either side of the last filled one, less those that spread over the cell. Without spin or spin–orbit coupling each holds two electrons. HSE06's solid reservoirs have r²SCAN+rVV10's cells, which are scaled to its own minimum unless they hold layers, chains or molecules. In a limit that is rich in one of the host's elements, the monolayer sets the other's, and no further compound is considered. A method in which the monolayer is unstable against its elements has no such limits. Heights count from the bent sheet, and nearest atoms are in Å from the defect's middle, with z along the normal. Moments are Hirshfeld's. A small v is a vacancy.", "notes": ["In r²SCAN+rVV10 the level to the charge -2 lies well inside the conduction band, and isn't listed."], "host_values": {"lattice_constants_Å": {"HSE06": [4.039], "r²SCAN+rVV10": [4.007], "rev-vdW-DF2": [4.049]}, "bonds_in_HSE06_Å": {"In–Se": [2.65], "In–In": [2.8]}, "band_gap_eV": {"HSE06": 2.27, "screened hybrid": 3.18, "r²SCAN+rVV10": 2.07, "rev-vdW-DF2": 1.46, "r²SCAN+rVV10 with spin–orbit coupling": 2.05, "G₀W₀ from r²SCAN, on HSE06's structure": 3.02}, "valence_band_from_the_vacuum_eV": {"HSE06": -6.43, "screened hybrid": -6.95, "r²SCAN+rVV10": -6.27, "rev-vdW-DF2": -6.16, "r²SCAN+rVV10 with spin–orbit coupling": -6.24}, "static_screening_length_in_r²SCAN+rVV10_Å": 40.1, "carriers_trapped_by_the_perfect_sheet": {"about": "In the same cells and methods, the sheet with no defect was searched for a pair of holes or of electrons that traps itself, from joined atoms and broken bonds, and in HSE06 for a single carrier, from a few distortions. A positive depth means that they are lower trapped than in the band, and a negative one that the state is metastable. No barrier to trapping was calculated, and none of this was checked against a measurement.", "states": [{"carriers": "a hole", "structure_in_HSE06": "No bond is made or broken. The largest moment is 0.09 μB, on Se.", "transition": "(+1/0)", "above_the_valence_band_eV": {"HSE06": -0.24, "screened hybrid": 0.2}}, {"carriers": "two holes", "structure_in_HSE06": "One In lies 1.09 Å outwards from a site of In, with 3 Se at 2.52 Å. One In lies 1.09 Å outwards from a site of In, with 3 Se at 2.52 Å. Those two sites are 2.80 Å apart, one above the other.", "transition": "(+2/0)", "above_the_valence_band_eV": {"HSE06": -0.41, "screened hybrid": -0.05, "r²SCAN+rVV10": -0.74}}]}, "formation_energy_eV_per_formula_unit": {"HSE06": -1.29, "r²SCAN+rVV10": -1.2, "rev-vdW-DF2": -0.89}}, "formation_energy_when_neutral_eV": {"from α-Sn, graphite, solid In (I4/mmm) and solid Se (P3_121)": {"HSE06": 5.17, "r²SCAN+rVV10": 4.97, "rev-vdW-DF2": 4.7}, "on the two limits": "They are lower bounds, since a guest's own compounds with the host's elements may form first, which can raise them by several eV.", "In-rich, with Sn from α-Sn and C from graphite": {"HSE06": 3.88, "r²SCAN+rVV10": 3.77, "rev-vdW-DF2": 3.81}, "Se-rich, with Sn from α-Sn and C from graphite": {"HSE06": 3.88, "r²SCAN+rVV10": 3.77, "rev-vdW-DF2": 3.81}}, "energy_to_part_it_into_its_two_neutral_defects_eV": {"HSE06": 1.46, "r²SCAN+rVV10": 1.46, "rev-vdW-DF2": 0.94}, "charge_with_the_Fermi_level_at_mid_gap": {"HSE06": "0", "screened hybrid": "0", "r²SCAN+rVV10": "0", "rev-vdW-DF2": "0"}, "charges_stable_within_the_gap": {"HSE06": [1, 0, -1], "screened hybrid": [1, 0, -1]}, "charge_transition_levels": [{"transition": "(+2/+1)", "from_the_vacuum_eV": {"HSE06": -7.11, "screened hybrid": -7.18, "r²SCAN+rVV10": -7.1, "rev-vdW-DF2": -7.04, "r²SCAN+rVV10 with spin–orbit coupling": -7.09}, "above_the_valence_band_eV": {"HSE06": -0.68, "screened hybrid": -0.24, "r²SCAN+rVV10": -0.83, "rev-vdW-DF2": -0.88, "r²SCAN+rVV10 with spin–orbit coupling": -0.85}, "below_the_conduction_band_eV": {"HSE06": 2.95, "screened hybrid": 3.42, "r²SCAN+rVV10": 2.91, "rev-vdW-DF2": 2.34, "r²SCAN+rVV10 with spin–orbit coupling": 2.9}, "notes_on_the_results": {"caution": ["In HSE06 and the screened hybrid the perfect sheet's own level for trapped holes is deeper than this one or within 0.2 eV of it, so in this step the defect holds them little better, if at all."]}}, {"transition": "(+1/0)", "from_the_vacuum_eV": {"HSE06": -5.86, "screened hybrid": -6.11, "r²SCAN+rVV10": -5.93, "rev-vdW-DF2": -5.78, "r²SCAN+rVV10 with spin–orbit coupling": -5.93}, "above_the_valence_band_eV": {"HSE06": 0.57, "screened hybrid": 0.84, "r²SCAN+rVV10": 0.34, "rev-vdW-DF2": 0.38, "r²SCAN+rVV10 with spin–orbit coupling": 0.31}, "below_the_conduction_band_eV": {"HSE06": 1.7, "screened hybrid": 2.34, "r²SCAN+rVV10": 1.73, "rev-vdW-DF2": 1.08, "r²SCAN+rVV10 with spin–orbit coupling": 1.74}}, {"transition": "(0/-1)", "from_the_vacuum_eV": {"HSE06": -4.44, "screened hybrid": -4.38, "r²SCAN+rVV10": -4.47, "rev-vdW-DF2": -4.81, "r²SCAN+rVV10 with spin–orbit coupling": -4.46}, "above_the_valence_band_eV": {"HSE06": 1.99, "screened hybrid": 2.57, "r²SCAN+rVV10": 1.8, "rev-vdW-DF2": 1.34, "r²SCAN+rVV10 with spin–orbit coupling": 1.78}, "below_the_conduction_band_eV": {"HSE06": 0.28, "screened hybrid": 0.61, "r²SCAN+rVV10": 0.28, "rev-vdW-DF2": 0.12, "r²SCAN+rVV10 with spin–orbit coupling": 0.27}}], "agreement_of_the_methods": "HSE06, r²SCAN+rVV10 and rev-vdW-DF2 agree on the sign of the formation energy from the elements, and span 0.47 eV, or 9% of the largest. HSE06, screened hybrid, r²SCAN+rVV10 and rev-vdW-DF2 agree on its charge at mid-gap. From the vacuum, the 4 functionals' (+2/+1) levels span 0.14 eV, or 6% of HSE06's gap. From the vacuum, the 4 functionals' (+1/0) levels span 0.33 eV, or 15% of HSE06's gap. From the vacuum, the 4 functionals' (0/-1) levels span 0.43 eV, or 19% of HSE06's gap.", "states": [{"charge": 2, "method": "HSE06", "net_spin_μB": 1, "structure": "One Sn lies 0.43 Å inwards and 0.36 Å sideways from a site of In, with 1 C at 2.24 Å, 2 Se at 2.62 and 2.66 Å and 1 In at 2.84 Å. One C lies 1.71 Å inwards and 0.49 Å sideways from a site of Se, with 3 In at 2.16, 2.26 and 2.32 Å and 1 Sn at 2.24 Å. The two sites are 2.64 Å apart. Of the host's atoms, these have drawn apart: In–In from 2.80 to 3.33 Å. The sheet bends by 0.5 Å across the cell. The Sn and the C are 2.24 Å apart.", "largest_moments_μB": ["In 0.20", "In 0.17", "Se 0.15", "Se 0.12", "Se 0.08", "C 0.08", "Se 0.06"], "Bader_charges_e": ["Sn +0.92", "C -1.38"], "one_electron_levels_in_the_gap_eV": {"HSE06": ["1.98: up, empty, 47% on Se, 40% on In, 6% on C, 6% on Sn", "0.68: down, empty, 47% on Se, 45% on In, 7% on C", "2.02: down, empty, 48% on Se, 40% on In, 6% on C, 6% on Sn"], "r²SCAN+rVV10 with spin–orbit coupling": ["0.25: empty", "1.67: empty", "1.70: empty"]}, "charge_correction_eV": 2.73, "nearest_atoms": ["Sn 0.02 -1.42 0.74", "C -0.24 0.80 0.83", "Se 1.97 -2.56 2.15", "In -1.71 1.69 2.13", "In 1.81 1.76 0.97", "Se -1.63 -2.69 2.32", "In -1.26 1.44 -1.16", "In 0.25 -1.89 -2.05", "Se 3.96 0.68 2.10", "Se 2.18 3.92 2.41", "In 2.14 -5.12 1.17", "In 2.36 1.73 -2.01", "Se 0.28 0.54 -3.09", "In -3.92 -1.76 1.36", "In 4.21 -1.70 1.01", "In -1.79 -5.19 1.21", "Se -1.77 4.15 2.84"], "next_states_found": [{"higher_by_eV": {"HSE06": 0.45}, "net_spin_μB": 1, "structure": "One Sn lies 0.15 Å inwards and 0.16 Å sideways from a site of In, with 1 C at 2.15 Å, 2 Se at 2.61 Å and 1 In at 2.84 Å. One C lies 0.92 Å inwards and 0.08 Å sideways from a site of Se, with 1 Sn at 2.15 Å and 2 In at 2.16 Å. The two sites are 2.64 Å apart. The Sn and the C are 2.16 Å apart. Its moments are opposed (a broken-symmetry state), so this isn't a true gap between multiplets."}]}, {"charge": 1, "method": "HSE06", "net_spin_μB": 0, "structure": "One Sn lies 0.42 Å inwards and 0.38 Å sideways from a site of In, with 1 C at 2.21 Å, 2 Se at 2.64 and 2.67 Å and 1 In at 2.84 Å. One C lies 1.65 Å inwards and 0.47 Å sideways from a site of Se, with 3 In at 2.13 and 2.32 (×2) Å and 1 Sn at 2.21 Å. The two sites are 2.64 Å apart. Of the host's atoms, these have drawn apart: In–In from 2.80 to 3.32 Å. The sheet bends by 0.4 Å across the cell. The Sn and the C are 2.21 Å apart.", "Bader_charges_e": ["Sn +0.92", "C -1.39"], "one_electron_levels_in_the_gap_eV": {"HSE06": ["2.12: empty, 51% on Se, 41% on In"], "r²SCAN+rVV10 with spin–orbit coupling": ["1.82 (×2): empty"]}, "charge_correction_eV": 0.69, "nearest_atoms": ["Sn 0.01 -1.40 0.78", "C -0.22 0.79 0.90", "Se 1.97 -2.57 2.18", "In -1.71 1.66 2.17", "Se -1.64 -2.72 2.36", "In 1.89 1.75 0.90", "In -1.21 1.42 -1.10", "In 0.26 -1.84 -2.01", "Se 3.95 0.66 2.29", "Se 2.18 3.89 2.47", "In 2.14 -5.10 1.19", "In 2.40 1.79 -1.84", "In -3.92 -1.75 1.40", "Se 0.32 0.57 -3.05", "In -1.80 -5.19 1.24", "In 4.19 -1.63 1.05", "Se -1.76 4.15 2.81"], "next_states_found": [{"higher_by_eV": {"HSE06": 0.42}, "net_spin_μB": 0, "structure": "One Sn lies 0.10 Å inwards and 0.21 Å sideways from a site of In, with 1 C at 2.15 Å, 2 Se at 2.61 Å and 1 In at 2.88 Å. One C lies 0.81 Å inwards and 0.05 Å sideways from a site of Se, with 1 Sn at 2.15 Å and 2 In at 2.19 Å. The two sites are 2.64 Å apart. The Sn and the C are 2.16 Å apart."}, {"higher_by_eV": {"HSE06": 0.63}, "net_spin_μB": 2, "structure": "One Sn lies 0.13 Å inwards and 0.18 Å sideways from a site of In, with 1 C at 2.13 Å, 2 Se at 2.62 Å and 1 In at 2.85 Å. One C lies 0.87 Å inwards and 0.09 Å sideways from a site of Se, with 1 Sn at 2.13 Å and 2 In at 2.19 Å. The two sites are 2.64 Å apart. The Sn and the C are 2.13 Å apart."}]}, {"charge": 0, "method": "HSE06", "net_spin_μB": 1, "structure": "One Sn lies 0.24 Å sideways from a site of In, with 1 C at 2.12 Å, 2 Se at 2.64 Å and 1 In at 2.86 Å. One C lies 0.73 Å inwards and 0.05 Å sideways from a site of Se, with 1 Sn at 2.12 Å and 2 In at 2.19 Å. The two sites are 2.64 Å apart. The Sn and the C are 2.12 Å apart.", "largest_moments_μB": ["C 0.68", "Sn 0.06"], "Bader_charges_e": ["Sn +0.96", "C -1.16"], "one_electron_levels_in_the_gap_eV": {"HSE06": ["0.07: up, filled, 60% on Se, 37% on In", "0.34: up, filled, 45% on Se, 30% on In, 23% on C", "0.04: down, filled, 65% on Se, 33% on In", "0.12: down, filled, 53% on Se, 40% on In, 7% on C"], "r²SCAN+rVV10 with spin–orbit coupling": ["0.03: filled", "0.07: filled", "0.11: filled", "0.37: filled", "1.88: empty"]}, "nearest_atoms": ["Sn 0.00 -1.02 1.29", "C 0.00 1.02 1.88", "In -1.84 2.11 1.42", "In 1.84 2.11 1.42", "Se 1.93 -2.32 2.52", "Se -1.93 -2.32 2.52", "In 0.00 -1.24 -1.56", "Se -1.98 4.49 2.62", "Se 1.98 4.49 2.62", "Se 3.99 1.07 2.63", "Se -3.99 1.07 2.63", "In 1.99 -4.73 1.35", "In -1.99 -4.73 1.35", "In -2.04 2.25 -1.39", "In 2.04 2.25 -1.39", "In 4.06 -1.21 1.34", "In -4.06 -1.21 1.34"], "next_states_found": [{"higher_by_eV": {"HSE06": 0.74}, "net_spin_μB": 1, "structure": "One Sn lies 1.25 Å outwards and 0.46 Å sideways from a site of In, with 1 C at 2.14 Å and 2 Se at 2.66 Å. From it, that site's other neighbours are 1 In at 3.59 Å. One C lies 1.53 Å inwards and 0.50 Å sideways from a site of Se, with 1 Sn at 2.14 Å and 3 In at 2.27 and 2.29 (×2) Å. The two sites are 2.65 Å apart. The sheet bends by 0.3 Å across the cell. The Sn and the C are 2.14 Å apart."}]}, {"charge": -1, "method": "HSE06", "net_spin_μB": 0, "structure": "One Sn lies 0.36 Å beyond the sheet's outer plane of atoms, with 1 C at 2.18 Å and 2 Se at 2.83 Å. One C lies 1.46 Å inwards and 0.55 Å sideways from a site of Se, with 1 Sn at 2.18 Å and 3 In at 2.23 and 2.27 (×2) Å. A site of In is empty, and around it Se–Se is 4.21 Å, against 4.04 Å in the perfect sheet. The two sites are 2.64 Å apart. The sheet bends by 0.4 Å across the cell. The Sn and the C are 2.17 Å apart.", "Bader_charges_e": ["Sn +0.92", "C -1.44"], "one_electron_levels_in_the_gap_eV": {"HSE06": ["0.05: filled, 61% on Se, 26% on In, 8% on Sn, 5% on C", "0.14 (×2): filled, 62% on Se, 33% on In", "0.28: filled, 47% on Se, 41% on In, 11% on C", "0.56: filled, 33% on Se, 25% on In, 25% on Sn, 17% on C"], "r²SCAN+rVV10 with spin–orbit coupling": ["0.08 (×2): filled", "0.15 (×4): filled", "0.31 (×2): filled", "0.58 (×2): filled"]}, "charge_correction_eV": 0.67, "nearest_atoms": ["Sn 0.00 -0.48 3.01", "C 0.00 0.57 1.11", "In 0.00 -0.55 -0.83", "In -1.79 1.96 1.00", "In 1.79 1.96 1.00", "Se -2.10 -2.36 2.82", "Se 2.10 -2.36 2.82", "Se -1.91 4.35 2.36", "Se 1.91 4.35 2.36", "Se 3.87 1.18 2.54", "Se -3.87 1.18 2.54", "In 2.07 2.37 -1.74", "In -2.07 2.37 -1.75", "In 1.99 -4.69 1.63", "In -1.99 -4.69 1.63", "Se 0.00 1.16 -2.90", "In -4.06 -1.22 1.49", "In 4.06 -1.22 1.49", "Se -1.81 -2.13 -2.12", "Se 1.80 -2.13 -2.13"], "next_states_found": [{"higher_by_eV": {"HSE06": 0.12}, "net_spin_μB": 0, "structure": "One Sn lies 0.38 Å sideways from a site of In, with 1 C at 2.09 Å, 2 Se at 2.69 Å and 1 In at 2.86 Å. One C lies 0.36 Å inwards and 0.07 Å sideways from a site of Se, with 1 Sn at 2.09 Å and 2 In at 2.17 Å. Around a taken site of Se, In–In has closed from 4.04 to 3.48 Å. The two sites are 2.64 Å apart. The Sn and the C are 2.09 Å apart."}]}], "lowest_neutral_shapes_of_the_search": [{"method": "r²SCAN+rVV10, roughly, in the small cell", "above_the_lowest_eV": 0.0, "net_spin_μB": 1, "structure": "One Sn lies 0.23 Å sideways from a site of In, with 1 C at 2.13 Å, 2 Se at 2.65 Å and 1 In at 2.86 Å. One C lies 0.69 Å inwards from a site of Se, with 1 Sn at 2.13 Å and 2 In at 2.19 Å. The two sites are 2.64 Å apart. The Sn and the C are 2.13 Å apart."}, {"method": "r²SCAN+rVV10, roughly, in the small cell", "above_the_lowest_eV": 0.74, "net_spin_μB": 1, "structure": "One Sn lies 1.28 Å outwards and 0.35 Å sideways from a site of In, with 1 C at 2.16 Å and 2 Se at 2.67 Å. From it, that site's other neighbours are 1 In at 3.57 Å. One C lies 1.49 Å inwards and 0.48 Å sideways from a site of Se, with 1 Sn at 2.16 Å and 3 In at 2.28 Å. The two sites are 2.64 Å apart. The Sn and the C are 2.15 Å apart."}, {"method": "r²SCAN+rVV10, roughly, in the small cell", "above_the_lowest_eV": 1.02, "net_spin_μB": 1, "structure": "One Sn lies 0.26 Å outwards and 0.32 Å sideways from a site of In, with 1 C at 2.15 Å, 2 Se at 2.65 Å and 1 In at 3.02 Å. One C lies 1.57 Å inwards and 0.59 Å sideways from a site of Se, with 1 Sn at 2.15 Å and 3 In at 2.29 (×2) and 2.37 Å. The two sites are 2.64 Å apart. The Sn and the C are 2.15 Å apart."}], "run_times": ["r²SCAN+rVV10 single point in our DFT code (36 atoms): 12 s on 4 vCPUs (AMD EPYC).", "r²SCAN+rVV10 rough relaxations of the search, up to eight in turn, in our DFT code, 19 runs (36 atoms): 49 to 1,961 s each on 4 vCPUs (AMD EPYC 9755).", "relaxations with a learned potential, and not DFT (36 atoms): 8 s on one shared H100.", "r²SCAN+rVV10 single point in our DFT code, 6 runs (144 atoms): 79 to 471 s each on 16 vCPUs (AMD EPYC, AMD EPYC 9755).", "r²SCAN+rVV10 relaxation in our DFT code, 9 runs (144 atoms): 267 to 1,121 s each on 16 vCPUs (AMD EPYC 9755).", "r²SCAN+rVV10 relaxation in our DFT code, in which at least one calculation stopped for want of memory, 2 runs (144 atoms): 437 to 936 s each on 16 vCPUs (AMD EPYC 9755).", "r²SCAN+rVV10 relaxation in our DFT code, 2 runs (144 atoms): 24 to 26 s each on one H100.", "HSE06 single point in our DFT code (144 atoms): 15 s on one H200.", "HSE06 relaxation in our DFT code, 13 runs (144 atoms): 16 to 54 s each on one H100.", "HSE06 search for a lower electronic state in our DFT code, 4 runs (144 atoms): 46 to 60 s each on one H100.", "r²SCAN+rVV10 search for a lower electronic state in our DFT code, 3 runs (144 atoms): 824 to 948 s each on 16 vCPUs (AMD EPYC 9755).", "screened hybrid single point in our DFT code (144 atoms): 53 s on one H200.", "screened hybrid single point with a search for a lower electronic state in our DFT code, 4 runs (144 atoms): 75 to 186 s each on one H100.", "rev-vdW-DF2 single point in our DFT code (144 atoms): 48 s on 16 vCPUs (AMD EPYC).", "rev-vdW-DF2 relaxation with a search for a lower electronic state in our DFT code, 4 runs (144 atoms): 239 to 862 s each on 16 vCPUs (AMD EPYC 9755).", "r²SCAN+rVV10 spin–orbit single point in our DFT code (144 atoms): 18 s on one H200.", "r²SCAN+rVV10 spin–orbit single point with a search for a lower electronic state in our DFT code, 4 runs (144 atoms): 17 to 60 s each on one H100.", "r²SCAN+rVV10 search for a lower electronic state in our DFT code, in which at least one calculation stopped for want of memory, 2 runs (144 atoms): 426 to 643 s each on 16 vCPUs (AMD EPYC 9755).", "r²SCAN+rVV10 search for a lower electronic state in our DFT code, 2 runs (144 atoms): 20 to 23 s each on one H100."]}